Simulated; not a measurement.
{"formula": "CaGe", "space_group": "Cmcm", "property": "phonon spectrum", "method": {"name": "harmonic phonons by finite displacements in r²SCAN", "program": "The DFT code for the forces and phonopy 4.13 for the interpolation, with our own scripts for the force constants and sums", "known_error": "In our tests on crystals that r²SCAN makes metals without moments, the entropy at 298 K was typically 2% from the measured one and at worst 13% too low (13 crystals), the highest optical frequency at Γ, without any longitudinal shift, typically 4% and at worst 14% (14), and the zone's boundary wasn't tested."}, "notes": ["The force constants are from frozen waves at 12 distinct wavevectors, on a superlattice that is at least 12 Å across.", "The electrons are smeared by 0.15 eV, which weakens any anomaly that comes from the Fermi surface.", "The sums over the modes are given whether or not the crystal survives to each temperature, and leave out anharmonicity, thermal expansion and the electrons' part.", "The k-points can move a metal's low modes far: in our tests a denser mesh raised one by half in one metal, and made a large imaginary one real in another.", "An instability that the Fermi surface causes between the calculated wavevectors could be missed, as could a weak one to a uniform strain.", "The Debye temperature is that of a Debye spectrum with the same mean frequency, and can lie far from the usual one, which rests on the sound waves.", "The dispersion's lines are in the reciprocal axes of the conventional cell, and run from Γ up to the wave that doubles the primitive cell. A point with * is interpolated, which is least sure for the lowest branches, and can make a real mode imaginary.", "Wavevectors q are in the reciprocal axes of the conventional cell. After ≡ comes the shortest equivalent one."], "structure": {"cell": {"a": 4.559, "b": 10.782, "c": 4.006}, "sites": [["Ca", "4c", 0, 0.1362, 0.25], ["Ge", "4c", 0, 0.4243, 0.25]], "relaxed_in": "r²SCAN", "starting_structure": "a calculated one from the Materials Project"}, "values": {"has_imaginary_modes": false, "highest_frequency_cm-1": 226, "optical_frequencies_at_gamma_cm-1": [87, 156, 160, 164, 183, 194, 196, 218, 219], "frequencies_at_zone_boundary_cm-1": {"q = (1, 0, 0) ≡ (0, 1, 0)": [60, 63, 83, 109, 142, 160, 172, 172, 182, 199, 211, 217], "q = (1/2, 1/2, 0)": [80, 101, 128, 129, 139, 147, 166, 168, 180, 202, 203, 209], "q = (1, 0, 1/2) ≡ (0, 1, 1/2)": [101, 101, 111, 111, 144, 144, 174, 174, 187, 187, 223, 223], "q = (1/2, 1/2, 1/2)": [103, 103, 122, 122, 142, 142, 164, 164, 200, 200, 212, 212], "q = (0, 0, 1/2)": [112, 112, 114, 114, 145, 145, 172, 172, 186, 186, 204, 204]}, "dispersion_cm-1": {"(ζ, 0, 0)": {"ζ = 0": [0, 0, 0, 87, 156, 160, 164, 183, 194, 196, 218, 219], "ζ = 1/4*": [51, 60, 88, 107, 152, 159, 162, 171, 196, 201, 211, 213], "ζ = 1/2": [83, 101, 127, 131, 140, 147, 166, 166, 190, 196, 204, 208], "ζ = 3/4*": [79, 95, 98, 111, 151, 153, 165, 179, 180, 195, 209, 210], "ζ = 1": [60, 63, 83, 109, 142, 160, 172, 172, 182, 199, 211, 217]}, "(0, ζ, 0)": {"ζ = 0": [0, 0, 0, 87, 156, 160, 164, 183, 194, 196, 218, 219], "ζ = 1/4*": [22, 23, 39, 87, 154, 157, 166, 185, 188, 202, 217, 218], "ζ = 1/2": [41, 44, 73, 86, 148, 154, 168, 180, 188, 207, 209, 218], "ζ = 3/4*": [54, 58, 84, 99, 144, 156, 171, 174, 188, 200, 210, 217], "ζ = 1": [60, 63, 83, 109, 142, 160, 172, 172, 182, 199, 211, 217]}, "(0, 0, ζ)": {"ζ = 0": [0, 0, 0, 87, 156, 160, 164, 183, 194, 196, 218, 219], "ζ = 1/8*": [28, 36, 54, 93, 153, 164, 169, 178, 192, 193, 215, 216], "ζ = 1/4*": [59, 69, 98, 105, 151, 163, 168, 181, 185, 185, 208, 210], "ζ = 3/8*": [89, 96, 114, 124, 148, 148, 175, 176, 177, 190, 203, 206], "ζ = 1/2": [112, 112, 114, 114, 145, 145, 172, 172, 186, 186, 204, 204]}}, "density_of_states": {"bin_width_cm-1": 20, "percent_of_modes": [0, 0, 1, 4, 9, 13, 7, 17, 16, 15, 18, 0]}, "mean_frequency_cm-1": 153, "mean_frequency_by_element_cm-1": {"Ca": 167, "Ge": 139}, "debye_temperature_of_the_mean_frequency_K": 293, "widest_gap_cm-1": 6, "branch_groups": [{"branches": 4, "range_cm-1": [0, 131], "kinetic_energy_percent": {"Ge": 85, "Ca": 15}}, {"branches": 8, "range_cm-1": [137, 226], "kinetic_energy_percent": {"Ca": 67, "Ge": 33}}], "zero_point_energy_meV_per_atom": 28.5, "vibrational_free_energy_meV_per_atom": {"50 K": 28, "100 K": 24, "200 K": 5, "298 K": -26, "600 K": -163, "1000 K": -404}, "vibrational_entropy_J_per_K_mol_atoms": {"50 K": 2.9, "100 K": 11.3, "200 K": 25.2, "298 K": 34.4, "600 K": 51.4, "1000 K": 64.1}, "isochoric_heat_capacity_J_per_K_mol_atoms": {"50 K": 7.2, "100 K": 16.8, "200 K": 22.4, "298 K": 23.8, "600 K": 24.6, "1000 K": 24.8}, "isochoric_specific_heat_at_298_K_J_per_g_K": 0.422, "mean_on_site_force_constant_N_per_m": {"Ca": 69, "Ge": 93}, "rms_displacement_along_one_axis_at_298_K_Å": {"Ca": 0.095, "Ge": 0.092}, "rms_displacement_along_one_axis_at_0_K_Å": {"Ca": 0.052, "Ge": 0.044}, "rms_displacement_by_axis_at_298_K_Å": {"Ca": {"a": 0.095, "b": 0.095, "c": 0.095}, "Ge": {"a": 0.096, "b": 0.093, "c": 0.086}}}, "ground_state": {"method": "r²SCAN", "program": "dft", "energy_above_hull_meV_per_atom": 0, "magnetic_order": "none"}, "notes_on_the_results": {"notes": ["The zone's boundary is listed only where a wave doubles the cell. The softest mode there has 76% of its kinetic energy on Ge and 24% on Ca, and moves the atoms mostly along a. Ge moves furthest."]}, "run_times": {"this_property": ["r²SCAN single point (4 atoms, 1,536 k-points): 17 s on 4 vCPUs (AMD EPYC).", "r²SCAN single point, 42 runs: from 15 s (4 atoms, 1,536 k-points) to 77 s (16 atoms, 384 k-points) on 16 vCPUs (AMD EPYC), summing to 33 min.", "phonopy, phonon spectrum and thermal properties from given force constants (4 atoms): 1 s on 4 vCPUs (Intel Xeon).", "phonopy, phonon density of states from given force constants (4 atoms): 1 s on 4 vCPUs (Intel Xeon).", "phonopy, phonon dispersion from given force constants (4 atoms): 1 s on 4 vCPUs (Intel Xeon).", "Together these used 8.9 vCPU-hours."]}}